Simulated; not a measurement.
{"formula": "ScMn2Ni9", "space_group": "P4/mmm", "property": "orbital make-up of the electronic states", "method": {"name": "r²SCAN, with Löwdin's projections of the states", "program": "our DFT code", "known_error": "In our tests on 61 crystals, our DFT code and VASP agreed within 0.05 eV on a centre and 1 point on a share nine times in ten, but another choice of orbitals often changes a share by 10 to 60% of itself, and typically moves a centre by 0.1 eV, or by 0.3 for an early metal's d and 0.7 for a metal's p."}, "notes": ["Our DFT code projects the states on free atoms' orbitals, made orthogonal by Löwdin's method, and our own script averages over energy, so counts and shares are approximate.", "A shell's centre is the mean energy of the middle 80% of its filled states, over all its element's atoms, and its marks are the means around their 10% and 90% points. Its count includes its share of the bonds, so a formally empty shell has one too.", "Energies are from the Fermi level, and states are counted down to −12 eV, or −17 for Sc 3d. A shell may have gaps between its marks, so its centre is a mean and needn't be a level. Weight in a distant band can pull a mark far out, and the centre too.", "Densities of states are of both spins, and are converged to about 5%, except beside narrow peaks and in dips. Those at the Fermi level are averaged over about 0.1 eV, so beside a steep edge they take in its tail.", "The rest of the states lies in shells that aren't named, such as most elements' outer s, or in no orbital, as between the atoms. Most metals' empty p shells aren't projected on, so their neighbours' counts and shares take in part of that weight.", "The d shell of Sc is wide enough to take in part of the neighbours' states, so its weight in the filled states and at the Fermi level can be too high.", "The remaining notes are on the crystal's structure and ground state.", "r²SCAN can give a metal moments that are too large, or that the real one lacks, and can choose the wrong order."], "values": {"filled_shells": {"Sc 3d": {"electrons_per_atom": 2.1, "centre_eV": -2.64, "lower_mark_eV": -4.5, "upper_mark_eV": -0.8}, "Mn 3d": {"electrons_per_atom": 5.7, "centre_eV": -2.56, "lower_mark_eV": -4.6, "upper_mark_eV": -0.7}, "Ni 3d": {"electrons_per_atom": 8.8, "centre_eV": -2.06, "lower_mark_eV": -3.8, "upper_mark_eV": -0.8}}, "states_at_the_fermi_level_per_eV_per_atom": 0.56, "mean_states_per_eV_per_atom_in_ranges_from_the_fermi_level": {"−1.5 to 0 eV": 1.87, "−0.3 to 0 eV": 0.53, "0 to 0.3 eV": 0.57, "0 to 1.5 eV": 0.4}, "shares_at_the_fermi_level_percent": {"Ni 3d": 70, "Mn 3d": 9, "Sc 3d": 4, "the rest": 18}, "states_at_the_fermi_level_per_eV_per_atom_of_its_element": {"Sc 3d": 0.26, "Mn 3d": 0.3, "Ni 3d": 0.52}}, "structure": {"cell": {"a": 3.595, "c": 10.758}, "sites": [["Sc", "1a", 0, 0, 0], ["Mn", "2g", 0, 0, 0.3386], ["Ni", "1c", 0.5, 0.5, 0], ["Ni", "2e", 0, 0.5, 0.5], ["Ni", "2h", 0.5, 0.5, 0.3367], ["Ni", "4i", 0, 0.5, 0.1763]], "relaxed_in": "r²SCAN", "starting_structure": "a calculated one from the Alexandria database"}, "ground_state": {"method": "r²SCAN", "program": "our DFT code", "energy_above_hull_meV_per_atom": 30, "magnetic_order": "ferromagnetic"}, "notes_on_the_results": {"notes": ["Within 1.5 eV of the Fermi level the density of states, per eV and atom and averaged over about 0.1 eV, is highest (3.00) at −0.95 eV. Within 1.5 eV of the Fermi level it is lowest (0.19) at +0.80 eV."]}, "run_times": {"this_property": ["Our DFT code, r²SCAN single point with density of states (12 atoms, 400 k-points, 1,944-point k-mesh for the density of states, spin-polarised): 84 s on 16 vCPUs (Intel Xeon)."]}}